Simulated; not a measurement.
{"formula": "SrMnO3", "space_group": "C222_1", "property": "electric field gradients and quadrupole couplings", "method": {"name": "r²SCAN+U (U = 1.7 eV on Mn)", "program": "dft", "known_error": "In our tests on 74 crystals, none a known magnet or with a U, 83 quadrupole couplings lay typically 10% from the measured ones, but small ones can be far off, and in four salts with nearly degenerate d orbitals Fe's Mössbauer splittings were mostly 1.6 to 3 times too large."}, "notes": ["The gradients are for atoms at rest. Vzz is the tensor's principal value of largest size. A coupling is the size of eQVzz/h, for the isotope's tabulated quadrupole moment Q (Stone, IAEA, INDC(NDS)-0833, 2021). A site's number counts its element's sites in the structure's order.", "The gradients are those of the magnetic state, whose order, uneven filling of the orbitals or slight distortion can give a site a gradient or an asymmetry that the structure's symmetry forbids. Where it makes a site's atoms differ, the largest is given. An NQR line leaves out the hyperfine field of that order, which would split it.", "The remaining notes are on the crystal's structure and ground state.", "In our tests on oxides, the gap in r²SCAN with a U missed measured ones by 0.5 eV on average, and was about as often too wide as too narrow.", "r²SCAN+U can choose the wrong magnetic order, or give one to a crystal that really has none."], "caution": "Some of these results are doubtful; see the notes after them.", "values": {"sites": {"Sr1": {"Vzz_1e21_V_per_m2": 4.45, "asymmetry": 0.0, "isotope": "87Sr", "quadrupole_coupling_size_MHz": 32.8, "highest_NQR_line_MHz": 5.47}, "Sr2": {"Vzz_1e21_V_per_m2": 3.92, "asymmetry": 0.86, "isotope": "87Sr", "quadrupole_coupling_size_MHz": 28.9, "highest_NQR_line_MHz": 4.51}, "Mn": {"Vzz_1e21_V_per_m2": -0.75, "asymmetry": 0.28, "Vzz_axis": "at 67° to its shortest bond (to O)", "isotope": "55Mn", "quadrupole_coupling_size_MHz": 6.0, "highest_NQR_line_MHz": 1.77}, "O1": {"Vzz_1e21_V_per_m2": 9.42, "asymmetry": 0.13, "isotope": "17O", "quadrupole_coupling_size_MHz": 5.83, "highest_NQR_line_MHz": 1.74}, "O2": {"Vzz_1e21_V_per_m2": -8.95, "asymmetry": 0.07, "isotope": "17O", "quadrupole_coupling_size_MHz": 5.54, "highest_NQR_line_MHz": 1.66}, "O3": {"Vzz_1e21_V_per_m2": 9.39, "asymmetry": 0.16, "isotope": "17O", "quadrupole_coupling_size_MHz": 5.81, "highest_NQR_line_MHz": 1.73}, "O4": {"Vzz_1e21_V_per_m2": -8.85, "asymmetry": 0.1, "isotope": "17O", "quadrupole_coupling_size_MHz": 5.48, "highest_NQR_line_MHz": 1.64}}}, "structure": {"cell": {"a": 5.452, "b": 9.434, "c": 9.085}, "sites": [["Sr", "4a", 0.0166, 0, 0], ["Sr", "4b", 0, 0.3359, 0.25], ["Mn", "8c", 0.0156, 0.3329, 0.887], ["O", "4a", 0.5343, 0, 0], ["O", "4b", 0, 0.8193, 0.25], ["O", "8c", 0.2153, 0.2498, 0.4868], ["O", "8c", 0.227, 0.4086, 0.7383]], "relaxed_in": "r²SCAN+U (U = 1.7 eV on Mn)", "starting_structure": "a calculated one from the Materials Project"}, "ground_state": {"method": "r²SCAN+U", "program": "dft", "energy_above_hull_meV_per_atom": 0, "magnetic_order": "antiferromagnetic"}, "notes_on_the_results": {"notes": ["By Löwdin's projections, Mn's d orbitals hold 5.02 electrons, and dxy + dx²−y² − (dxz + dyz)/2 − dz² is −0.01, with z along the axis of Vzz. These counts move charge from anions to cations, so they compare only between sites with like neighbours, and to about 0.03 electron. A positive imbalance makes Vzz more positive, but uneven p orbitals, which aren't counted, often outweigh it.", "Where the asymmetry is near 1, Vzz's sign and axis say little."]}, "run_times": {"this_property": ["r²SCAN+U single point with electric field gradients (20 atoms, 180 k-points, spin-polarised): 45 s on 16 vCPUs (AMD EPYC).", "r²SCAN+U single point (20 atoms, 180 k-points, spin-polarised): 65 s on 16 vCPUs (AMD EPYC).", "Together these used 29 vCPU-minutes."]}}